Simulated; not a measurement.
{"formula": "LaYO3", "space_group": "C2", "property": "Bader charges", "method": {"name": "r²SCAN, with Bader's analysis of the density", "program": "our DFT code", "known_error": "In our tests on over 100 crystals, our DFT code's and VASP's mean charges of an element differed by 0.01 e in the median, and by about 0.3 e at most, in perchlorates, where our DFT code's match a calculation with all the electrons."}, "notes": ["Sites are numbered by element in the order of the structure's list, and are given only where an element's atoms differ by 0.05 e or more.", "A Bader charge is not an oxidation state: in a salt it's usually smaller, and in an alloy it also counts how the atoms share the space.", "Our own script averages the atoms' charges, and gives any maximum of the density on a bond between two like atoms of a non-metal or metalloid to those atoms.", "The remaining notes are on the crystal's structure and ground state.", "The gap in r²SCAN is typically 20 to 30% too narrow, by our tests."], "caution": "The crystal's structure or ground state is in some doubt; see the notes after the results.", "structure": {"cell": {"a": 15.567, "b": 10.954, "c": 11.018, "beta": 134.92}, "sites": [["La", "2a", 0, 0, 0], ["La", "2a", 0, 0.4953, 0], ["La", "4c", 0.0269, 0.7777, 0.7741], ["La", "4c", 0.0336, 0.278, 0.2872], ["La", "4c", 0.2481, 0.0284, 0.9665], ["Y", "2b", 0, 0.0614, 0.5], ["Y", "2b", 0, 0.559, 0.5], ["Y", "4c", 0.2437, 0.7788, 0.7382], ["Y", "4c", 0.2484, 0.2778, 0.7458], ["Y", "4c", 0.2487, 0.5279, 0.5343], ["O", "4c", 0.1081, 0.9092, 0.6978], ["O", "4c", 0.1137, 0.411, 0.5221], ["O", "4c", 0.1156, 0.6517, 0.0206], ["O", "4c", 0.1182, 0.1801, 0.7449], ["O", "4c", 0.1216, 0.1498, 0.2201], ["O", "4c", 0.122, 0.6713, 0.4853], ["O", "4c", 0.1276, 0.3681, 0.995], ["O", "4c", 0.1301, 0.8788, 0.2712], ["O", "4c", 0.1473, 0.6387, 0.769], ["O", "4c", 0.1534, 0.1329, 0.5233], ["O", "4c", 0.1536, 0.9119, 0.0278], ["O", "4c", 0.1591, 0.4181, 0.2934]], "relaxed_in": "r²SCAN", "starting_structure": "a guess, made by putting other elements into another crystal's structure, and relaxing or resizing it with learned potentials"}, "values": {"mean_charges_e": {"La": 2.09, "Y": 2.22, "O": -1.44}, "charges_of_unlike_sites_e": {"O1": -1.44, "O2": -1.46, "O3": -1.41, "O4": -1.43, "O5": -1.43, "O6": -1.45, "O7": -1.42, "O8": -1.44, "O9": -1.44, "O10": -1.46, "O11": -1.41, "O12": -1.44}, "mean_basin_volumes_Å3": {"La": 19.7, "Y": 13.3, "O": 16.7}}, "ground_state": {"method": "r²SCAN", "program": "our DFT code", "energy_above_hull_meV_per_atom": 29, "magnetic_order": "none"}, "notes_on_the_results": {"notes": ["The remaining notes are on the crystal's structure and ground state.", "Another structure of this formula, one from the Materials Project in space group Pnma, lies 13 meV per atom below the crystal."]}, "run_times": {"this_property": ["Our DFT code, r²SCAN single point with Bader charges (40 atoms, 4×4×4 k-mesh): 27 s on 16 vCPUs (AMD EPYC)."]}}